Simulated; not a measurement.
{"formula": "TbCoH4", "space_group": "Cmcm", "property": "magnetic ground state among collinear orders", "method": {"name": "r²SCAN", "program": "our DFT code", "known_error": "On insulators without a U in our tests, it told rightly whether a magnet has a net moment or is an antiferromagnet in 124 of 135, missed measured ordered moments by 0.4 μB on average, and gave an order to 9 of 22 that really have none. Its competing phases and elements may have used any of our builds. Put on one zero, their energies agreed within 0.13 meV per atom in nine of ten, but about one magnetic run in fifty ended in another state."}, "notes": ["The moments are spins alone, and a site's is that within a sphere whose radius is about 0.4 of its atom's shortest bond.", "Tb is calculated as trivalent, with its 4f electrons held in the core, so their moment and levels are left out. Its PAW file is pslibrary's, regenerated with an added f projector that was set by agreement with VASP."], "caution": "Some of these results are doubtful; see the notes after them.", "values": {"magnetic_order_without_4f_moments": "antiferromagnetic", "kind_of_order_is_decided_in_this_method": true, "net_moment_without_4f_moments_μB_per_formula_unit": 0.0, "site_moments_without_4f_moments_μB": {"Co": [1.23, -1.23]}, "list_of_orders": [{"order": "the ground state's order (spins opposed in all of the Co–Co pairs at 3.21 Å, all at 3.63 Å and half at 4.65 Å)", "energy_meV_per_magnetic_atom": -151}, {"order": "spins opposed in half of the Co–Co pairs at 3.21 Å, all at 3.63 Å and half at 4.65 Å", "energy_meV_per_magnetic_atom": -149}, {"order": "spins opposed in none of the Co–Co pairs at 3.21 Å, all at 3.63 Å and half at 4.65 Å", "energy_meV_per_magnetic_atom": -96}, {"order": "spins opposed in all of the Co–Co pairs at 3.21 Å, none at 3.63 Å and none at 4.65 Å", "energy_meV_per_magnetic_atom": -39}, {"order": "parallel spins", "energy_meV_per_magnetic_atom": 0}]}, "structure": {"cell": {"a": 3.594, "b": 11.6, "c": 4.752}, "sites": [["Tb", "4c", 0, 0.3666, 0.25], ["Co", "4c", 0, 0.0965, 0.25], ["H", "4a", 0, 0, 0], ["H", "4c", 0, 0.5917, 0.25], ["H", "8f", 0, 0.1934, 0.0012]], "relaxed_in": "r²SCAN", "starting_structure": "a calculated one from the Alexandria database"}, "ground_state": {"method": "r²SCAN", "program": "our DFT code", "energy_above_hull_meV_per_atom": 0}, "notes_on_the_results": {"notes": ["By their coarse meshes of k-points, the list's energies can be several meV off.", "Spins are opposed in all of the Co–Co pairs at 3.27 Å and in all at 3.59 Å. The spins form alternating (112) layers, 2.0 Å apart.", "This is the lowest state found from ten collinear starts. The list's distances and energies, per Co, are from rougher runs with fewer k-points, on the structure relaxed from parallel spins. With the two compared states relaxed and with the full k-points, this state lies 166 meV per Co below parallel spins. The list leaves out further states, from −31 up.", "Calculated moments can open a gap as narrow as this crystal's in one that is really a metal, as r²SCAN's do in TaSe₂, though a real gap may also be wider."]}}